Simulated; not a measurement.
{"formula": "Ca3Pd7Al2", "space_group": "R-3m", "property": "electric field gradients and quadrupole couplings", "method": {"name": "r²SCAN", "program": "our DFT code", "known_error": "In our tests on 74 crystals, 83 quadrupole couplings of various elements lay typically 10% from the measured ones, and within 25% four times in five, though small ones can be far off."}, "notes": ["The gradients are for atoms at rest. Vzz is the tensor's principal value of largest size. A coupling is the size of eQVzz/h, for the isotope's tabulated quadrupole moment Q (Stone, IAEA, INDC(NDS)-0833, 2021). A site's number counts its element's sites in the structure's order."], "caution": "Some of these results are doubtful; see the notes after them.", "values": {"sites": {"Ca1": {"Vzz_1e21_V_per_m2": 1.68, "asymmetry": 0.0, "isotope": "43Ca", "quadrupole_coupling_size_MHz": 1.66, "highest_NQR_line_MHz": 0.355}, "Ca2": {"Vzz_1e21_V_per_m2": 0.24, "asymmetry": 0.0, "isotope": "43Ca", "quadrupole_coupling_size_MHz": 0.234, "highest_NQR_line_MHz": 0.05}, "Pd1": {"Vzz_1e21_V_per_m2": -8.29, "asymmetry": 0.0, "isotope": "105Pd", "quadrupole_coupling_size_MHz": 132, "highest_NQR_line_MHz": 39.7}, "Pd2": {"Vzz_1e21_V_per_m2": -11.7, "asymmetry": 0.45, "isotope": "105Pd", "quadrupole_coupling_size_MHz": 186, "highest_NQR_line_MHz": 53.9}, "Al": {"Vzz_1e21_V_per_m2": -3.16, "asymmetry": 0.0, "Vzz_axis": "along c", "isotope": "27Al", "quadrupole_coupling_size_MHz": 11.2, "highest_NQR_line_MHz": 3.36}}}, "structure": {"cell": {"a": 5.557, "c": 24.74}, "sites": [["Ca", "3a", 0, 0, 0], ["Ca", "6c", 0, 0, 0.1403], ["Pd", "3b", 0, 0, 0.5], ["Pd", "18h", 0.1665, 0.8335, 0.2563], ["Al", "6c", 0, 0, 0.3332]], "relaxed_in": "r²SCAN", "starting_structure": "a guess, made by putting other elements into another crystal's structure, and relaxing or resizing it with learned potentials"}, "ground_state": {"method": "r²SCAN", "program": "our DFT code", "energy_above_hull_meV_per_atom": 0, "magnetic_order": "none"}, "notes_on_the_results": {"notes": ["By Löwdin's projections, Al's p orbital along the axis of Vzz holds 0.84 electrons, and the two across it 0.68 each on average. These counts move charge from anions to cations, so they compare only between sites with like neighbours, and to about 0.03 electron. In our tests an imbalance of under 0.2 electron followed the gradient poorly.", "The gradient at Pd1 and Pd2 is what is left of large parts that cancel. In our repeats of gradients over 0.3 × 10²¹ V/m² that passed our other checks, our DFT code's and VASP's sizes differed by over a quarter at 3 of 36 sites of Pd and 12 of 55 of Pt.", "At Ca1, Ca2, Pd1 and Pd2, a coarser mesh of k-points may change the gradient by up to a quarter, or by 0.04 × 10²¹ V/m² where it is small."]}, "run_times": {"this_property": ["Our DFT code, r²SCAN single point with electric field gradients (12 atoms, 864 k-points): 10 s on 16 vCPUs (AMD EPYC).", "Our DFT code, r²SCAN single point with electric field gradients (12 atoms, 450 k-points): 18 s on 4 vCPUs (AMD EPYC).", "Our DFT code, r²SCAN single point (12 atoms, 450 k-points): 27 s on 4 vCPUs (AMD EPYC).", "Together these used 5.7 vCPU-minutes."]}}